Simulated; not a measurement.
{"formula": "AgGaSe2", "space_group": "I-42d", "property": "point defect", "of": {"defect": "Se vacancy"}, "method": {"name": "HSE06 supercell at one k-point, with the atoms held where r²SCAN left them after a search in PBEsol, and corrected for its size", "program": "VASP 6.6.1, with our DFT code for the band gap and the permittivities, and pydefect 0.10.1 for the correction", "known_error": "Seven anion vacancies' levels were 0.5 eV from measured ones on average."}, "notes": ["Only the nearest neighbours are listed, so longer bonds may be left out.", "The remaining notes are on the crystal's structure and ground state.", "r²SCAN puts Cu's and Ag's filled d levels too high, so such a compound's gap is typically 0.6 to 1.1 eV too narrow, and can close."], "caution": "Some of these results are doubtful; see the notes after them.", "values": {"host_band_gap_eV": 1.4, "stable_charges": [2, 0, -1], "transition_levels": [{"charges": "+2/0", "above_valence_band_eV": 0.68, "below_conduction_band_eV": 0.72}, {"charges": "0/-1", "above_valence_band_eV": 1.32, "below_conduction_band_eV": 0.08}]}, "structure": {"cell": {"a": 6.016, "c": 10.995}, "sites": [["Ag", "4a", 0, 0, 0], ["Ga", "4b", 0, 0, 0.5], ["Se", "8d", 0.2823, 0.25, 0.125]], "relaxed_in": "r²SCAN", "starting_structure": "a measured one from the Crystallography Open Database"}, "ground_state": {"method": "r²SCAN", "program": "our DFT code", "energy_above_hull_meV_per_atom": 0, "magnetic_order": "none"}, "notes_on_the_results": {"notes": ["Charges from +2 to −2 were calculated, in a supercell of 48 atoms whose images lie 11.0 Å apart. There, at one mean-value k-point, away from Γ, VASP relaxed 13 defect structures with PBEsol, and then, with r²SCAN, the best at each charge that the defect held. A relaxation stops, often at its first step in the second functional, once it is predicted to gain under 4 meV more in the first or 8 meV in the second, and that gain is counted. One that runs out of steps may have up to 50 meV left. The size correction (after Kumagai and Oba) uses a static permittivity of 10.6.", "VASP then ran HSE06 on five of the defect's structures and on the perfect cell, with the atoms held. Those are the states that were stable in r²SCAN or might become so, and the hybrid hasn't tested any other charge. The valence-band top is the perfect cell's highest level, moved by r²SCAN's step from its k-point to the true top, and the gap of 1.4 eV is HSE06's by our DFT code.", "As the Fermi level rises through the gap, the defect's charge goes from +2 to 0, then −1. (+2/0) lies 0.68 eV above the valence-band top and 0.72 eV below the conduction-band bottom. It takes more than one electron at once (negative U), and there the charge +1 lies 0.68 eV higher. (0/−1) lies 1.32 eV above the valence-band top and 0.08 eV below the conduction-band bottom.", "Counting from the valence-band top, the study from r²SCAN's energies, in the same gap, has (+2/0) at 0.56 eV; (0/−1) at 0.98 eV.", "At a charge of +2, its 2 nearest Ga (at first 2.42 Å away) move about 0.85 Å outwards, and its 2 nearest Ag (at first 2.65 Å away) move about 0.65 Å outwards. At a charge of 0, its 2 nearest Ga (at first 2.42 Å away) move about 0.5 Å inwards, and its 2 nearest Ag (at first 2.65 Å away) move about 0.65 Å outwards. At a charge of −1, with one unpaired electron and 56% of the atoms' spin on two Ga and two Se, one Ag atom nearby moves 1.4 Å towards the site, and then has 2 Ga at 2.69 to 2.85 Å, 2 Ag at 2.73 to 3.50 Å and 2 Se at 2.82 to 3.04 Å, while one other Ag atom moves 1.4 Å towards the site.", "The level (0/−1) lies so near the conduction-band bottom that the charge −1 may not be stable."]}, "run_times": {"this_property": ["Our DFT code, r²SCAN single point (8 atoms, 75 k-points): 5 s on 4 vCPUs (Intel Xeon 6975P-C).", "Our DFT code, HSE06 single point with band energies (8 atoms, 75 k-points, bands at 2 k-points): 47 s on 16 vCPUs (AMD EPYC).", "Our DFT code, r²SCAN single point with band energies (8 atoms, 5×5×5 k-mesh, bands at 4 k-points): 12 s on 4 vCPUs (AMD EPYC).", "Our DFT code, r²SCAN DFPT Γ-point phonons, permittivity and Born charges with their ground state (8 atoms, 5×5×5 k-mesh, 5×5×5 k-mesh for the density and further k-points of its own for the field's response): 45 s on 16 vCPUs (AMD EPYC).", "pydefect, finite-size charge corrections, 22 runs: 2 to 3 s each on 4 vCPUs (AMD EPYC), summing to 47 s.", "Its runs, timed or not, include those on the perfect crystal, and the semilocal search for the defect's structures."]}}